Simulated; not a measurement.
{"formula": "CuCo3Sn2S8", "space_group": "Imm2", "property": "orbital make-up of the electronic states", "method": {"name": "r²SCAN, with Löwdin's projections of the states", "program": "our DFT code", "known_error": "In our tests on 61 crystals, our DFT code and VASP agreed within 0.05 eV on a centre and 1 point on a share nine times in ten, but another choice of orbitals often changes a share by 10 to 60% of itself, and typically moves a centre by 0.1 eV, or by 0.3 for an early metal's d and 0.7 for a metal's p."}, "notes": ["Our DFT code projects the states on free atoms' orbitals, made orthogonal by Löwdin's method, and our own script averages over energy, so counts and shares are approximate.", "A shell's centre is the mean energy of the middle 80% of its filled states, over all its element's atoms, and its marks are the means around their 10% and 90% points. Its count includes its share of the bonds, so a formally empty shell has one too.", "Energies are from the Fermi level, and states are counted down to −12 eV, or −17 for Sn 5s, Sn 5p and S 3p. A shell may have gaps between its marks, so its centre is a mean and needn't be a level. Weight in a distant band can pull a mark far out, and the centre too.", "Densities of states are of both spins, and are converged to about 5%, except beside narrow peaks and in dips. Those at the Fermi level are averaged over about 0.1 eV, so beside a steep edge they take in its tail.", "The rest of the states lies in shells that aren't named, such as most elements' outer s, or in no orbital, as between the atoms. Most metals' empty p shells aren't projected on, so their neighbours' counts and shares take in part of that weight.", "These states are calculated without spin–orbit coupling, which would split Sn 5p.", "The remaining notes are on the crystal's structure and ground state.", "r²SCAN can give a metal moments that are too large, or that the real one lacks, and can choose the wrong order."], "caution": "The crystal's structure or ground state is in some doubt; see the notes after the results.", "structure": {"cell": {"a": 6.995, "b": 7.194, "c": 9.905}, "sites": [["Cu", "2a", 0, 0, 0], ["Co", "2b", 0, 0.5, 0.2699], ["Co", "4c", 0.2516, 0, 0.3838], ["Sn", "4d", 0, 0.2505, 0.6343], ["S", "4c", 0.2461, 0, 0.1515], ["S", "4c", 0.2556, 0, 0.6165], ["S", "4d", 0, 0.2155, 0.3788], ["S", "4d", 0, 0.2817, 0.8869]], "relaxed_in": "r²SCAN", "starting_structure": "a calculated one from the Materials Project"}, "values": {"filled_shells": {"Cu 3d": {"electrons_per_atom": 9.7, "centre_eV": -2.27, "lower_mark_eV": -4.0, "upper_mark_eV": -1.0}, "Co 3d": {"electrons_per_atom": 7.6, "centre_eV": -2.11, "lower_mark_eV": -4.4, "upper_mark_eV": -0.8}, "Sn 5s": {"electrons_per_atom": 1.2, "centre_eV": -8.68, "lower_mark_eV": -15.1, "upper_mark_eV": -3.1}, "Sn 5p": {"electrons_per_atom": 2.0, "centre_eV": null, "lower_mark_eV": null, "upper_mark_eV": -2.5}, "S 3p": {"electrons_per_atom": 4.6, "centre_eV": -4.02, "lower_mark_eV": -6.6, "upper_mark_eV": -1.4}}, "states_at_the_fermi_level_per_eV_per_atom": 0.12, "mean_states_per_eV_per_atom_in_ranges_from_the_fermi_level": {"−1.5 to 0 eV": 0.68, "−0.3 to 0 eV": 0.22, "0 to 0.3 eV": 0.09, "0 to 1.5 eV": 0.4}, "shares_at_the_fermi_level_percent": {"Co 3d": 60, "S 3p": 27, "Cu 3d": 5, "Sn 5p": 2, "Sn 5s": 1, "the rest": 6}, "states_at_the_fermi_level_per_eV_per_atom_of_its_element": {"Cu 3d": 0.076, "Co 3d": 0.33, "Sn 5s": 0.01, "Sn 5p": 0.013, "S 3p": 0.056}}, "ground_state": {"method": "r²SCAN", "program": "our DFT code", "energy_above_hull_meV_per_atom": 38, "magnetic_order": "ferromagnetic", "kind_of_order_is_decided_in_this_method": false}, "notes_on_the_results": {"notes": ["Part of Sn 5p lies far down, among the s bands, which pull its lower mark down to −14.4 eV, and can pull its centre too, which comes out at −7.45 eV, so neither is given as a value.", "Within 1.5 eV of the Fermi level the density of states, per eV and atom and averaged over about 0.1 eV, is highest (1.50) at the lower end of that range. Within 1.5 eV of the Fermi level it is lowest (0.080) at +0.10 eV.", "The remaining notes are on the crystal's structure and ground state.", "The magnetic order is undecided, since the lowest states are too close to rank with confidence.", "The ground state's bands, in r²SCAN, touch or overlap only slightly, and that functional can close a real gap."]}, "run_times": {"this_property": ["Our DFT code, r²SCAN single point with density of states (14 atoms, 6×6×6 k-mesh, 12×12×12 k-mesh for the density of states, spin-polarised): 3.0 min on 16 vCPUs (AMD EPYC)."]}}